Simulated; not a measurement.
{"formula": "BaPdPtSn", "space_group": "R3m", "property": "optical response and colour of a metal", "method": {"name": "r²SCAN", "program": "dft", "known_error": "In our tests on 21 metals, its reflectance near 633 nm missed the measured one by 4 percentage points in the median, but by 19 to 28 in copper, TiN and AuAl₂, and in an earlier test by 38 in VN."}, "notes": ["The spectrum is that of independent particles, without local fields or spin–orbit coupling. The free electrons' damping isn't calculated, but taken as 0.1 eV. The transitions between bands are smeared by 0.1 eV, and their lifetimes, which would smooth peaks and dips, are left out.", "A reflectance is a flat surface's at normal incidence, and the colour is that of its mirror reflection in daylight. They and ε are means over polarisations. The film is free-standing and has that mean ε, and the sunlight is AM1.5G. The sphere is far smaller than the wavelength, and a value for a range is a mean over photon energy.", "The lowest plasmon is taken as the first energy at which ε₁ rises through zero with an ε₂ under 2, or under 5 if that zero is sharp. The strongest peak of energy loss can lie far higher. Over 8 eV ε₁ often grazes zero, so the plasmon can be many eV wide, and another zero could have counted. Its energy hasn't been tested against measurement."], "values": {"unscreened_plasma_energy_of_free_electrons_eV": 5.46, "least_unscreened_plasma_energy_over_polarisations_eV": 1.72, "polarisation_of_plasmon_and_onset": "across c", "lowest_plasmon_eV": 9.93, "interband_onset_eV": null, "reflectance_percent": {"450 nm": 40, "550 nm": 48, "633 nm": 50, "650 nm": 51}, "permittivity_at_633_nm": {"ε1": -2.1, "ε2": 9.1}, "interband_ε2": {"0.5 eV": 29, "0.75 eV": 13, "1 eV": 7.6, "1.25 eV": 6.4, "1.5 eV": 9.6, "2 eV": 8.7, "3 eV": 5.5, "5 eV": 4.3}, "plasmonic_quality_−ε1/ε2_at_633_nm": 0.23, "colour_CIELAB": {"L*": 75, "a*": -1, "b*": 9, "C*": 9}, "sunlight_absorbed_by_an_opaque_piece_percent": 42, "daylight_through_a_10_nm_film_percent": 47, "width_of_hyperbolic_range_eV": 0.86, "absorption_of_a_small_sphere_in_water_um2_per_um3": {"400 to 700 nm": 31, "700 to 1350 nm": 4.7}, "mean_interband_ε2_from_800_to_2500_nm": 11}, "structure": {"cell": {"a": 4.616, "c": 16.836}, "sites": [["Ba", "3a", 0, 0, 0], ["Pd", "3a", 0, 0, 0.1951], ["Pt", "3a", 0, 0, 0.803], ["Sn", "3a", 0, 0, 0.4968]], "relaxed_in": "r²SCAN", "starting_structure": "a calculated one from the Alexandria database"}, "ground_state": {"method": "r²SCAN", "program": "dft", "energy_above_hull_meV_per_atom": 30, "magnetic_order": "none"}, "notes_on_the_results": {"notes": ["The free electrons' plasma energy is 5.46 eV (6.6 across c and 1.7 along c). The plasmon is given for light polarised across c, where the crystal conducts best. That polarisation's ε₁ first rises through zero at 3.33 eV, but with an ε₂ of 5.6 that is too damped to count as a plasmon. The lowest zero that is sharp, or has little loss, is the plasmon at 9.93 eV.", "Up to 8 eV, the mean ε₂ of the transitions between bands has local peaks of 9.4 at 1.6 eV and 7.9 at 4.2 eV. For light polarised across c, the ε₂ of the transitions between bands is already over 1 at 0.3 eV, the lowest energy that is looked at, so no onset is given. A clear window, in which it stays under 1 just above the plasmon, is looked for only where the plasmon lies under 5 eV.", "At 633 nm, by axis, ε is −5.1 + 8.3i across c and 3.8 + 11i along c. Depending on the polarisation, it reflects 56% across c and 38% along c, a contrast of 17 points by the unrounded values.", "Between 0.5 and 5 eV, a small sphere of it in water absorbs with its most prominent peak at 4.84 eV, where its cross-section for each volume is 90 μm² per μm³ and ε is −1.6 + 4.3i for the polarisation that absorbs most. The sphere's plasmon needs ε₁ near −3.5 and a small ε₂.", "From 0.59 eV to 1.45 eV the crystal is hyperbolic: ε₁ is negative for one polarisation and positive for another, and in both larger in size than ε₂. The loss matters least at 1.00 eV, where ε is −44 + 14i across c and 13 + 3.1i along c. Its lower end is set by the positive ε₁, and just beyond it ε is 3.6 + 3.8i along c. Its upper end is set by the positive ε₁, and just beyond it ε is 17 + 18i along c."]}, "run_times": {"this_property": ["r²SCAN single point with independent-particle optics (4 atoms, 675 k-points, 76 bands, k·p interpolation between the k-points): 84 s on 4 vCPUs (AMD EPYC)."]}}